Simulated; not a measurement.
{"guest": "O", "face": "Ir(211)", "about": "O on the face and between the atoms under it. That bears on whether it gathers at the face of a growing film of Ir, or is buried in it. The face was cut from the crystal with a = 3.86 Å. It has (111) terraces three atoms wide, between (100) steps.", "coverage": "4 O atoms in the cell, or 5.5 on each nm². One goes under the face while the others stay on their sites.", "method": "Plane-wave PAW DFT in VASP 6.6.1, with its usual datasets at 450 eV. rev-vdW-DF2 made the structures, from the proposals of the learned potential PET-MAD. RPBE, BEEF-vdW and r²SCAN+rVV10 are single points on those, with all lengths scaled to each one's own lattice. The face is an ideal one, in a small cell with no other defect, and energies are electronic unless they say otherwise. The slab is Ir56, 10.1 Å thick with its lowest 16 atoms held, in a cell of 0.73 nm² by 23.7 Å. Its k-mesh is 3×3 for structures and 4×4 shifted for energies, which are extrapolated from a Gaussian smearing of 0.2 eV, and have a dipole correction. The slab's runs have no spin, and each state was tested for a magnet from one start in rev-vdW-DF2. Against rev-vdW-DF2's, lengths are +0.7% in RPBE, +0.6% in BEEF-vdW, -0.4% in r²SCAN+rVV10. A depth is measured from the surface that a ball of radius 4 Å traces as it rolls over the film's nuclei. An atom is on the face where that is negative, shallow down to 2.15 Å, and deep from there to 4.3 Å.", "search": "PET-MAD relaxed 64 layers on the lone atom's sites, and DFT 3 of them. The layer is the lowest whose atoms all stay apart and on the face. The atom that goes under is PET-MAD's most weakly bound, among those whose removal moves no other by over 0.9 Å, if there are any. PET-MAD relaxed 480 starts of that atom, on the face and under it, and found 63 minima that leave the other atoms on their sites. DFT relaxed the lowest few of each zone, and also started in up to three shallow holes where PET-MAD has no minimum. A zone's state is the lowest that ended there. Any structure in which whole planes of the film had slid was set aside, even if lower, since these values are for the unfaulted film. PET-MAD then tried 96 bands between near minima, and 48 pushes of the atom. A top is the highest saddle that DFT converged on the lowest route that was found between two states, and was followed down on both sides. A route may begin at any site on the face whose depth is less than −0.8 Å, since moves along the face are taken to be easier. A lower state or route may exist, and a hop this near the face needn't have the bulk's barrier. Last, as a test, each buried state with a film atom over 0.6 Å off its clean site was shaken at random, by about 0.08 Å an atom, and relaxed again. One such shake can miss an unstable state.", "known_errors": ["Our check against measurements, mostly quoted ones, had only lone atoms in pure metals, with no halogen and only two on a lattice site. It added the interstitials' zero-point energies. For the deepest H's energy against the enthalpy of solution in the bulk, in 14 cases (H), rev-vdW-DF2 was off by a mean 0.11 eV (24% of their mean size), and by 21% in the changes between them, which met our mark. The first figure is 42% in RPBE, 52% in BEEF-vdW and 23% in r²SCAN+rVV10. For the face's state against the deepest, beside the enthalpy of segregation, in 15 cases (C, S, Si and H), rev-vdW-DF2 was off by a mean 0.29 eV (23% of their mean size), and by 56% in the changes between them, which missed our mark. The first figure is 25% in RPBE, 25% in BEEF-vdW and 30% in r²SCAN+rVV10. Those on a lattice site were off by 0.70 eV (50%) and 0.75 eV (79%), against measurements that we had marked beforehand as weak.", "For the barriers against measured ones, most of which are of diffusion in the bulk and were set beside the inner hop's, in 15 cases (C, H, N and O), rev-vdW-DF2 was off by a mean 0.24 eV (18% of their mean size), and by 34% in the changes between them, which missed our mark. The first figure is 17% in RPBE, 19% in BEEF-vdW and 19% in r²SCAN+rVV10.", "In random samples, the differences between a case's states and tops moved by a mean 0.01 eV (1% of their mean size) and at most 0.10 eV, in 174 cases, with two more k-points each way in rev-vdW-DF2. Lone atoms' formation energies then moved by a mean 0.01 eV (1% of their mean size) and at most 0.14 eV, in 171 cases. The Bader charges' grid wasn't tested.", "Our DFT code, a second code with its own datasets, differed on the energies between states and tops by a mean 0.02 eV (1% of their mean size) and at most 0.14 eV, in 122 cases, and in r²SCAN+rVV10 by a mean 0.02 eV (1% of their mean size) and at most 0.15 eV, in 122 cases. It didn't repeat the formation energies.", "On lattice sites, a larger slab moved those differences in rev-vdW-DF2 by a mean 0.11 eV (13% of their mean size) and at most 0.53 eV, in 18 cases, and the formation energies by a mean 0.09 eV (5% of their mean size) and at most 0.59 eV, in 20 cases.", "Between the atoms, a larger slab moved those differences in rev-vdW-DF2 by a mean 0.08 eV (4% of their mean size) and at most 0.37 eV, in 9 cases, and the formation energies by a mean 0.05 eV (4% of their mean size) and at most 0.20 eV, in 9 cases.", "With three times the starts, on the same potential, 1 of 119 states and 1 of 15 tops were new or over 0.05 eV lower."], "states": {"on the face": {"mean_formation_energy_eV": {"from": "H2O less H2, in the gas", "rev-vdW-DF2": 0.3, "RPBE": 0.58, "BEEF-vdW": 0.45, "r²SCAN+rVV10": 0.34, "range": "0.28 eV, 67% of their mean size", "signs": "agree"}, "in_rev-vdW-DF2": {"depth_Å": -1.61, "height_over_the_clean_face's_outermost_atoms_Å": 1.5, "nearest_neighbours_Å": {"Ir": [1.94, 1.94]}, "nearest_other_guest_Å": 2.73, "bader_charge_e": -0.64, "largest_move_of_a_film_atom_Å": 0.16, "strain_energy_of_the_film_without_its_guests_on_the_structures_mesh_eV": 0.55, "wavenumbers_cm-1": "139 482 601", "it_and_its_neighbours_Å": "O 0.00 0.00 1.50; Ir 0.65 1.23 0.14; Ir -1.07 -0.89 0.14; O -1.72 -2.12 1.49; O 1.73 2.11 1.49; O 3.46 4.23 1.50"}}, "shallow": {"energy_over_that_on_the_face_eV": {"rev-vdW-DF2": 2.08, "RPBE": 2.25, "BEEF-vdW": 2.03, "r²SCAN+rVV10": 2.08, "range": "0.22 eV, 10% of their mean size", "signs": "agree"}, "in_rev-vdW-DF2": {"depth_Å": 0.09, "height_over_the_clean_face's_outermost_atoms_Å": -0.46, "nearest_neighbours_Å": {"Ir": [2.0, 2.02, 2.02, 2.04], "O": [2.31]}, "nearest_other_guest_Å": 2.31, "bader_charge_e": -0.86, "largest_move_of_a_film_atom_Å": 0.66, "strain_energy_of_the_film_without_its_guests_on_the_structures_mesh_eV": 3.09, "wavenumbers_cm-1": "508 567 619", "it_and_its_neighbours_Å": "O 0.00 0.00 -0.46; Ir 0.43 -0.35 -2.38; Ir 1.62 0.76 0.47; Ir -0.42 -1.74 0.47; Ir -1.57 1.28 -0.70; O 0.93 -0.76 1.51; O 2.94 1.69 1.53; O -1.07 -3.22 1.53"}}, "deep": {"energy_over_that_on_the_face_eV": {"rev-vdW-DF2": 3.33, "RPBE": 3.43, "BEEF-vdW": 3.27, "r²SCAN+rVV10": 3.24, "range": "0.19 eV, 6% of their mean size", "signs": "agree"}, "in_rev-vdW-DF2": {"depth_Å": 2.43, "height_over_the_clean_face's_outermost_atoms_Å": -2.93, "nearest_neighbours_Å": {"Ir": [1.96, 1.96, 1.96, 1.99]}, "nearest_other_guest_Å": 4.67, "bader_charge_e": -0.84, "largest_move_of_a_film_atom_Å": 0.4, "strain_energy_of_the_film_without_its_guests_on_the_structures_mesh_eV": 2.98, "wavenumbers_cm-1": "598 631 646", "it_and_its_neighbours_Å": "O 0.00 0.00 -2.93; Ir -0.54 -1.63 -1.99; Ir 1.48 0.81 -1.92; Ir 0.44 -0.37 -4.81; Ir -1.54 1.25 -2.99; O 1.64 0.60 1.40; O -2.09 -3.80 1.57; O -0.34 -1.52 1.71"}}}, "barriers": {"rates": "By transition-state theory for one atom, at kT/h over the highest in free energy of the top and the two states, with no tunnelling or count of equivalent paths. Only that atom vibrates, harmonically and as in rev-vdW-DF2, with modes under 50 cm⁻¹ raised to that. At a top it has the two modes across its own motion.", "°C": [200, 300, 400], "from the face to the shallow state": {"route": "PET-MAD's route has 4 saddles, of which DFT tried the highest 4. DFT tried the tops of 2 routes.", "inward": {"barrier_eV": {"rev-vdW-DF2": 2.15, "RPBE": 2.25, "BEEF-vdW": 2.03, "r²SCAN+rVV10": 2.14, "range": "0.22 eV, 10% of their mean size"}, "rev-vdW-DF2_zero_point_change_to_the_top_eV": -0.02, "rev-vdW-DF2_prefactor_at_300_°C_per_s": "4.0e+12", "log10_rate_constant_per_s": {"rev-vdW-DF2": [-10.1, -6.1, -3.3], "RPBE": [-11.6, -7.4, -4.3], "BEEF-vdW": [-9.3, -5.4, -2.7], "r²SCAN+rVV10": [-10.0, -6.1, -3.3], "range": [2.3, 2.0, 1.6]}}, "outward": {"barrier_eV": {"rev-vdW-DF2": 0.06, "RPBE": 0.0, "BEEF-vdW": 0.0, "r²SCAN+rVV10": 0.06, "range": "0.06 eV, of values near zero"}, "rev-vdW-DF2_zero_point_change_to_the_top_eV": -0.05, "rev-vdW-DF2_prefactor_at_300_°C_per_s": "1.1e+13", "log10_rate_constant_per_s": {"rev-vdW-DF2": [12.8, 12.9, 12.9], "RPBE": [13.0, 13.1, 13.1], "BEEF-vdW": [13.0, 13.1, 13.1], "r²SCAN+rVV10": [12.8, 12.9, 12.9], "range": [0.2, 0.2, 0.2]}}, "top_in_rev-vdW-DF2": {"depth_Å": -0.19, "height_over_the_clean_face's_outermost_atoms_Å": -0.3, "nearest_neighbours_Å": {"Ir": [2.01, 2.03, 2.04, 2.37], "O": [2.37]}, "nearest_other_guest_Å": 2.37, "bader_charge_e": -0.81, "largest_move_of_a_film_atom_Å": 1.43, "strain_energy_of_the_film_without_its_guests_on_the_structures_mesh_eV": 3.79, "wavenumbers_cm-1": "412 537", "it_and_its_neighbours_Å": "O 0.00 0.00 -0.30; Ir 1.66 0.92 0.38; Ir -1.46 1.34 -0.74; Ir 0.44 -0.24 -2.28; O 1.40 -0.76 1.46; Ir 0.21 -2.07 0.84; O 2.90 1.89 1.54; O -0.91 -3.39 1.55"}, "minima_on_its_two_sides_in_rev-vdW-DF2": {"outer": {"is": "with one of the film's atoms moved by over 1.5 Å", "depth_Å": -0.36, "eV_against_the_top_on_the_structures_mesh": -0.04}, "inner": {"is": "on the face", "depth_Å": -0.07, "eV_against_the_top_on_the_structures_mesh": -0.05}}}, "from the shallow state to the deep state": {"route": "PET-MAD's route has 8 saddles, of which DFT tried the highest 2. DFT tried the tops of 3 routes.", "inward": {"barrier_eV": {"rev-vdW-DF2": 3.27, "RPBE": 3.16, "BEEF-vdW": 3.16, "r²SCAN+rVV10": 3.45, "range": "0.29 eV, 9% of their mean size"}, "rev-vdW-DF2_zero_point_change_to_the_top_eV": -0.03, "rev-vdW-DF2_prefactor_at_300_°C_per_s": "8.7e+12", "log10_rate_constant_per_s": {"rev-vdW-DF2": [-21.6, -15.5, -11.2], "RPBE": [-20.5, -14.6, -10.5], "BEEF-vdW": [-20.4, -14.6, -10.4], "r²SCAN+rVV10": [-23.5, -17.1, -12.6], "range": [3.1, 2.5, 2.2]}}, "outward": {"barrier_eV": {"rev-vdW-DF2": 2.02, "RPBE": 1.98, "BEEF-vdW": 1.92, "r²SCAN+rVV10": 2.29, "range": "0.37 eV, 18% of their mean size"}, "rev-vdW-DF2_zero_point_change_to_the_top_eV": -0.04, "rev-vdW-DF2_prefactor_at_300_°C_per_s": "1.0e+13", "log10_rate_constant_per_s": {"rev-vdW-DF2": [-8.2, -4.4, -1.8], "RPBE": [-7.7, -4.0, -1.5], "BEEF-vdW": [-7.0, -3.5, -1.0], "r²SCAN+rVV10": [-11.0, -6.7, -3.8], "range": [4.0, 3.2, 2.8]}}, "top_in_rev-vdW-DF2": {"depth_Å": 2.41, "height_over_the_clean_face's_outermost_atoms_Å": -3.0, "nearest_neighbours_Å": {"Ir": [1.92, 1.93, 1.98, 2.3]}, "nearest_other_guest_Å": 4.68, "bader_charge_e": -0.85, "largest_move_of_a_film_atom_Å": 0.49, "strain_energy_of_the_film_without_its_guests_on_the_structures_mesh_eV": 2.91, "wavenumbers_cm-1": "512 672", "it_and_its_neighbours_Å": "O 0.00 0.00 -3.00; Ir 0.57 1.42 -1.84; Ir -0.57 0.24 -4.83; Ir -1.41 -1.01 -2.04; Ir 2.17 -0.20 -3.75; O 0.73 1.16 1.47; O -2.87 -3.31 1.53; O -1.16 -1.03 1.68"}, "minima_on_its_two_sides_in_rev-vdW-DF2": {"outer": {"is": "deep", "depth_Å": 2.41, "eV_against_the_top_on_the_structures_mesh": -0.03}, "inner": {"is": "deep", "depth_Å": 2.43, "eV_against_the_top_on_the_structures_mesh": -2.01}}}}, "doubts": ["Some of these results are doubtful; see the notes after them."], "notes_on_the_results": {"doubts": ["The top before the shallow state is mainly a motion of other atoms than the one that goes in, so its prefactors are rough."]}, "run_times": ["rev-vdW-DF2 single points on a crystal at several volumes in VASP (1 atoms): 359 s on 16 vCPUs (AMD EPYC).", "RPBE single points on a crystal at several volumes in VASP (1 atoms): 35 s on 16 vCPUs (AMD EPYC).", "BEEF-vdW single points on a crystal at several volumes in VASP (1 atoms): 226 s on 16 vCPUs (Intel Xeon).", "r²SCAN+rVV10 single points on a crystal at several volumes in VASP (1 atoms): 80 s on 16 vCPUs (AMD EPYC).", "a search with the learned potential PET-MAD, 9 runs (56 to 60 atoms): 20 to 5,867 s each on 16 vCPUs (AMD EPYC, Intel Xeon).", "rev-vdW-DF2 relaxation of a slab in VASP, with the learned potential PET-MAD choosing the steps, 17 runs (56 to 60 atoms): 686 to 2,652 s each on 16 vCPUs (AMD EPYC, Intel Xeon).", "rev-vdW-DF2 single point on a slab in VASP, with Bader's charges by critic2, 8 runs (56 to 60 atoms): 588 to 1,075 s each on 16 vCPUs (AMD EPYC, Intel Xeon).", "RPBE, BEEF-vdW and r²SCAN+rVV10 single points on a slab in VASP, 6 runs (56 to 60 atoms): 2,697 to 5,006 s each on 16 vCPUs (AMD EPYC).", "rev-vdW-DF2 test for spin in VASP (56 atoms): 1,859 s on 16 vCPUs (AMD EPYC).", "rev-vdW-DF2 test for spin, force constants of a guest, and single point without it in VASP, 5 runs (60 atoms): 2,289 to 3,849 s each on 16 vCPUs (AMD EPYC, Intel Xeon).", "rev-vdW-DF2 search for a saddle in VASP, with the learned potential PET-MAD choosing the steps, 12 runs (60 atoms): 1,255 to 3,454 s each on 16 vCPUs (AMD EPYC, Intel Xeon).", "rev-vdW-DF2 band between two minima in VASP, with the learned potential PET-MAD choosing the steps, 2 runs (60 atoms): 3,435 to 12,192 s each on 32 vCPUs (AMD EPYC).", "rev-vdW-DF2 relaxations from a saddle's two sides in VASP, with the learned potential PET-MAD choosing the steps (60 atoms): 2,636 s on 16 vCPUs (AMD EPYC).", "rev-vdW-DF2 relaxation of a molecule, and its single points in four functionals, in VASP, 2 runs (2 to 3 atoms): 132 to 209 s each on 16 vCPUs (AMD EPYC)."]}